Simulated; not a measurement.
{"formula": "SrCu4Sn12", "space_group": "Im-3", "property": "orbital make-up of the electronic states", "method": {"name": "r²SCAN, with Löwdin's projections of the states", "program": "our DFT code", "known_error": "In our tests on 61 crystals, our DFT code and VASP agreed within 0.05 eV on a centre and 1 point on a share nine times in ten, but another choice of orbitals often changes a share by 10 to 60% of itself, and typically moves a centre by 0.1 eV, or by 0.3 for an early metal's d and 0.7 for a metal's p."}, "notes": ["Our DFT code projects the states on free atoms' orbitals, made orthogonal by Löwdin's method, and our own script averages over energy, so counts and shares are approximate.", "A shell's centre is the mean energy of the middle 80% of its filled states, over all its element's atoms, and its marks are the means around their 10% and 90% points. Its count includes its share of the bonds, so a formally empty shell has one too.", "Energies are from the Fermi level, and states are counted down to −12 eV, or −17 for Sn 5s and Sn 5p. A shell may have gaps between its marks, so its centre is a mean and needn't be a level. Weight in a distant band can pull a mark far out, and the centre too.", "Densities of states are of both spins, and are converged to about 5%, except beside narrow peaks and in dips. Those at the Fermi level are averaged over about 0.1 eV, so beside a steep edge they take in its tail.", "The rest of the states lies in shells that aren't named, such as most elements' outer s, or in no orbital, as between the atoms. Most metals' empty p shells aren't projected on, so their neighbours' counts and shares take in part of that weight.", "The empty d shell of Sr is projected on for the shares, and not for the counts.", "The d shell of Sr is wide enough to take in part of the neighbours' states, so its weight at the Fermi level can be too high.", "These states are calculated without spin–orbit coupling, which would split Sn 5p.", "The remaining notes are on the crystal's structure and ground state.", "r²SCAN puts grey tin, the reference for Sn, about 0.1 eV per atom too far below white tin, the metal (against the real difference in Mehl et al., arXiv:2010.07168). So a metal's formation energy can be about 0.1 eV too high for each Sn atom, as our fit to measured intermetallics also finds, with a wide scatter. That changes its energy above the hull only where elemental Sn is a competing phase."], "values": {"filled_shells": {"Cu 3d": {"electrons_per_atom": 9.7, "centre_eV": -3.76, "lower_mark_eV": -4.4, "upper_mark_eV": -3.0}, "Sn 5s": {"electrons_per_atom": 1.6, "centre_eV": -7.03, "lower_mark_eV": -9.8, "upper_mark_eV": -2.4}, "Sn 5p": {"electrons_per_atom": 2.6, "centre_eV": -2.92, "lower_mark_eV": -7.6, "upper_mark_eV": -0.6}}, "states_at_the_fermi_level_per_eV_per_atom": 0.41, "mean_states_per_eV_per_atom_in_ranges_from_the_fermi_level": {"−1.5 to 0 eV": 0.46, "−0.3 to 0 eV": 0.45, "0 to 0.3 eV": 0.4, "0 to 1.5 eV": 0.39}, "shares_at_the_fermi_level_percent": {"Sn 5p": 74, "Sn 5s": 11, "Cu 3d": 4, "Sr 4d": 3, "the rest": 7}, "states_at_the_fermi_level_per_eV_per_atom_of_its_element": {"Sr 4d": 0.22, "Cu 3d": 0.076, "Sn 5s": 0.066, "Sn 5p": 0.43}}, "structure": {"cell": {"a": 9.37}, "sites": [["Sr", "2a", 0, 0, 0], ["Cu", "8c", 0.25, 0.25, 0.25], ["Sn", "24g", 0, 0.1638, 0.3442]], "relaxed_in": "r²SCAN", "starting_structure": "a calculated one from the Alexandria database"}, "ground_state": {"method": "r²SCAN", "program": "our DFT code", "energy_above_hull_meV_per_atom": 86, "magnetic_order": "none"}, "notes_on_the_results": {"notes": ["Within 1.5 eV of the Fermi level the density of states, per eV and atom and averaged over about 0.1 eV, is highest (0.58) at the lower end of that range. Within 1.5 eV of the Fermi level it is lowest (0.28) at +0.65 eV."]}, "run_times": {"this_property": ["Our DFT code, r²SCAN single point with density of states, 2 runs (17 atoms, 6×6×6 k-mesh, 10×10×10 k-mesh for the density of states): 47 to 59 s each on 16 vCPUs (Intel Xeon).", "Of these, the runs added for the analysis of the shells (methods run: r²SCAN) used 13 vCPU-minutes.", "Of these, the runs added for the analysis of the Fermi level (methods run: r²SCAN) used 16 vCPU-minutes.", "A calculation may also rest on runs that weren't added for it."]}}